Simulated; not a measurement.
{"material": "amorphous Ge₂₄Sn₁₁Se₃₈Te₂₇", "nominal_atomic_percent": {"Ge": 24.0, "Se": 38.0, "Sn": 11.0, "Te": 27.0}, "how_its_cells_were_made": "A learned potential (a NEP) cooled 6 melts of about 100 atoms (starting temperature 1200 K) at 0.7 K/ps, under 0.3 GPa, and another, PET-MAD, annealed them. VASP, in r²SCAN+rVV10 without spin, then relaxed each glass's atoms and volume at 0 K. The melts were cooled under a load, which was chosen to bring six trial glasses near their measured densities. So fast a quench leaves more disorder than a real glass has, and the composition may really crystallise or unmix.", "cell": "Number 5 of 6. One cell's values scatter about the glass's.", "atoms_in_the_cell": {"Ge": 24, "Se": 38, "Sn": 11, "Te": 27}, "structure": {"method": "A learned potential's quench, last relaxed in r²SCAN+rVV10 by our DFT code.", "cubic_cell_side_angstrom": 14.695, "positions_angstrom": {"Ge": [[5.18, 7.93, 5.89], [6.61, 0.82, 3.65], [10.19, 13.66, 4.99], [11.65, 10.97, 7.17], [10.82, 2.54, 6.1], [2.39, 5.59, 7.98], [2.79, 0.25, 4.64], [4.02, 2.91, 3.33], [6.56, 7.35, 9.65], [14.49, 12.59, 8.1], [11.45, 4.74, 3.93], [6.72, 11.38, 9.34], [2.38, 7.47, 3.05], [3.72, 12.77, 14.52], [7.97, 0.03, 8.65], [12.35, 2.6, 13.82], [8.39, 9.33, 6.75], [7.6, 2.75, 10.63], [2.42, 11.51, 3.15], [10.41, 4.75, 0.41], [1.99, 12.26, 11.32], [2.47, 0.13, 8.24], [10.11, 12.22, 2.17], [13.26, 11.85, 10.16]], "Se": [[1.9, 7.06, 10.0], [5.72, 13.57, 9.53], [8.31, 11.66, 11.12], [8.98, 4.69, 10.76], [3.93, 6.38, 4.52], [9.1, 1.11, 5.23], [10.17, 4.81, 6.01], [13.91, 10.94, 6.44], [11.18, 1.82, 8.29], [4.11, 0.53, 2.66], [13.47, 0.97, 0.33], [12.5, 13.76, 11.29], [3.71, 7.86, 1.1], [4.39, 7.0, 12.28], [9.91, 2.65, 13.97], [3.44, 0.31, 13.65], [7.13, 2.45, 8.28], [8.39, 12.59, 3.85], [5.39, 6.38, 7.66], [11.92, 13.14, 3.47], [5.97, 3.21, 4.61], [3.73, 4.19, 1.41], [8.72, 8.13, 8.71], [12.79, 4.59, 0.36], [7.33, 8.28, 4.88], [0.98, 7.1, 6.47], [3.51, 1.5, 9.78], [4.05, 9.96, 6.16], [9.5, 4.47, 2.6], [4.26, 0.05, 6.53], [1.32, 13.11, 4.64], [10.56, 9.5, 5.69], [1.75, 12.08, 0.94], [8.78, 0.71, 10.98], [7.24, 1.51, 1.43], [7.57, 11.52, 7.12], [11.5, 10.38, 9.46], [10.89, 13.23, 7.21]], "Sn": [[13.06, 13.24, 13.89], [4.46, 2.85, 7.4], [6.71, 13.65, 12.14], [14.59, 5.33, 11.05], [9.88, 1.32, 1.8], [3.87, 4.62, 10.99], [13.68, 5.27, 6.7], [0.02, 8.41, 8.65], [5.69, 6.03, 1.94], [2.16, 6.86, 13.68], [11.23, 4.02, 9.71]], "Te": [[2.38, 12.2, 8.64], [12.97, 6.78, 3.29], [9.69, 6.95, 14.1], [1.24, 14.51, 12.47], [6.4, 9.43, 14.59], [13.03, 7.71, 12.25], [12.78, 2.53, 4.37], [5.88, 12.35, 1.14], [13.07, 2.57, 11.34], [14.65, 0.51, 7.58], [14.29, 8.41, 14.64], [1.83, 2.66, 4.75], [0.19, 10.37, 11.57], [4.96, 9.56, 9.64], [5.8, 2.95, 12.43], [1.84, 4.03, 13.02], [9.94, 9.61, 1.6], [0.71, 5.49, 2.55], [4.89, 11.01, 3.79], [12.49, 10.44, 0.55], [8.82, 10.25, 13.66], [12.25, 6.61, 9.05], [6.76, 6.57, 13.69], [10.04, 13.6, 14.64], [4.13, 11.27, 12.42], [0.85, 9.46, 3.65], [0.46, 3.55, 8.56]]}}, "density": {"method": "The volume that VASP's r²SCAN+rVV10 gave after the learned potential's quench.", "known_error": "It was about 4% under the measured density in 32 chalcogenide glasses and films.", "g_per_cm3": 4.97}, "thermal_conductivity": {"method": "Calculated by the harmonic theory of Allen and Feldman, in r²SCAN+rVV10 without spin, by our plane-wave PAW DFT code. That relaxed the cell's atoms again at its volume, to 0.003 eV/Å, and found its force constants by perturbation theory, at 300 eV and Γ. They were interpolated to 4×4×4 wavevectors, with the long-ranged forces of the Born charges. A mode's diffusivity sums its couplings to the others by the heat flux, and we gave that sum's delta function a Gaussian's standard deviation of 0.34 meV, which is four spacings of the lower half of the modes. The modes have Bose–Einstein statistics, and the structure is frozen at every temperature. Anharmonicity, the long free paths of sound waves, any electrons' heat and a film's interfaces are left out.", "known_error": "It usually reads low, and it failed its check on changes. For about 35 chalcogenide glasses and films at room temperature, it gave a median of about 0.75 of the measured value, and 0.6 to 1.15 for eight in ten. Most bulk selenides read about 0.7, as did Ge₂Sb₂Te₅, the best-measured film, while one laboratory's films and two Te-rich glasses mostly read high. It followed the changes among bulk Ge–Ga–Se glasses, but among like tellurides it did worse than assuming none. Other temperatures are unchecked, and many such glasses soften or crystallise below 600 K.", "at_300_k_w_per_m_k": 0.14, "along_x_y_and_z_at_300_k_w_per_m_k": [0.136, 0.141, 0.142], "by_temperature_w_per_m_k": {"100 K": 0.129, "150 K": 0.135, "200 K": 0.138, "250 K": 0.139, "300 K": 0.14, "400 K": 0.14, "500 K": 0.141, "600 K": 0.141}, "notes_on_the_results": {"cautions": ["It had an imaginary mode of 7.5 cm⁻¹ at Γ, and was pushed along that and relaxed again."]}}, "dielectric_response": {"method": "Perturbation theory in r²SCAN+rVV10 by our DFT code, on one shifted k-point, with the ions' part from the harmonic modes at Γ. One soft mode can dominate that part in a cell.", "known_error": "These weren't checked against measurements, and defect levels in a quenched cell's gap can inflate them. In 99 chalcogenide cells the electronic constant was a median 6% above that of a method in VASP, and the static one 9%. In this cell, the program warned that the k-points may be too few for this response.", "electronic_dielectric_constant": 11.4, "static_dielectric_constant": 24.0, "mean_born_charges_e": {"Ge": 2.34, "Se": -1.87, "Sn": 2.75, "Te": -0.57}}, "run_times": ["r²SCAN+rVV10 relaxation, perturbation theory with a field and Allen–Feldman sums in our DFT code (100 atoms): 2,575 s on 16 vCPUs (AMD EPYC)."]}